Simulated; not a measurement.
{"formula": "MgVSi2O6", "space_group": "C2/c", "property": "relaxed structure and formation energy", "method": {"name": "r²SCAN+U (U = 1 eV on V)", "program": "dft", "known_error": "On oxides and halides with a U in our tests, it missed measured formation enthalpies by 0.03 eV per atom and volumes by 1% on average. Its competing phases and elements may have used any of our builds. Put on one zero, their energies agreed within 0.13 meV per atom in nine of ten, but about one magnetic run in fifty ended in another state."}, "notes": ["A learned potential took the relaxation's first steps, and DFT finished it. No distortion of lower symmetry was looked for, except any that an order of spins or orbitals brings, so the crystal may be unstable against one.", "The hull is built from a list of measured and predicted phases of these elements, in the same method. Most of those were relaxed by a learned potential and then loosely by DFT, which in a few left the potential's cell as it was.", "The energies of the metals with a U, and of O₂, F₂ and Cl₂, each have a shift that is fitted to measured formation enthalpies.", "A label such as O1 counts that element's sites, in the structure's order.", "The formation energy is relative to hcp Mg, V's fitted energy, diamond Si and O₂'s fitted energy.", "In our tests on oxides, the gap in r²SCAN with a U missed measured ones by 0.5 eV on average, and was about as often too wide as too narrow.", "r²SCAN+U can choose the wrong magnetic order, or give one to a crystal that really has none."], "values": {"formation_energy_eV_per_atom": -2.939, "energy_above_hull_meV_per_atom": 21, "band_gap_eV": 2.21, "gap_is_direct": false, "least_direct_gap_eV": 2.22, "density_g_per_cm3": 3.41, "volume_Å3_per_atom": 11.09, "magnetic_order": "antiferromagnetic", "kind_of_order_is_decided_in_this_method": true, "net_moment_μB_per_formula_unit": 0.0, "dimensions_of_bonding": 3, "is_polar": false, "nearest_neighbours_Å": {"Si–O": 1.59, "Mg–O": 2.02, "V–O": 2.09}, "neighbours": {"Mg": "6 O (2 at 2.02, 2 at 2.05 and 2 at 2.33 Å)", "V": "6 O (2 at 2.09, 2 at 2.14 and 2 at 2.21 Å) [VO₆ octahedron, angles 82 to 95°]", "Si": "4 O at 1.59 to 1.67 Å [SiO₄ tetrahedron, angles 100 to 118°]", "O1": "1 Si at 1.59 Å, 1 Mg at 2.02 Å and 1 V at 2.09 Å", "O2": "1 Si at 1.62 Å, 1 Mg at 2.05 Å and 2 V at 2.14 and 2.21 Å", "O3": "2 Si at 1.65 and 1.67 Å (138° apart) and 1 Mg at 2.33 Å"}, "shortest_distances_of_other_pairs_Å": {"Mg–Si": 2.83, "Mg–V": 3.07, "Si–Si": 3.1, "V–V": 3.11, "V–Si": 3.3}, "lowest_mixture_of_other_formulas": [{"formula": "MgSiO3", "space_group": "P2_1/c", "share_of_atoms": 0.5, "formation_energy_eV_per_atom": -3.158, "structure_is_from": "the Materials Project"}, {"formula": "V2SiO4", "space_group": "Fd-3m", "share_of_atoms": 0.35, "formation_energy_eV_per_atom": -2.609, "structure_is_from": "the Materials Project"}, {"formula": "SiO2", "space_group": "P3_221", "share_of_atoms": 0.15, "formation_energy_eV_per_atom": -3.12, "structure_is_from": "the Materials Project"}], "energy_above_that_mixture_meV_per_atom": 21}, "structure": {"cell": {"a": 10.124, "b": 8.864, "c": 5.326, "beta": 111.87}, "sites": [["Mg", "4e", 0, 0.237, 0.25], ["V", "4e", 0, 0.5902, 0.25], ["Si", "8f", 0.2056, 0.0898, 0.697], ["O", "8f", 0.1184, 0.2431, 0.6509], ["O", "8f", 0.1226, 0.4018, 0.1743], ["O", "8f", 0.1524, 0.0297, 0.3779]], "relaxed_in": "r²SCAN+U (U = 1 eV on V)", "before_relaxation": {"source": "a calculated one from the Alexandria database", "space_group": "C2/c", "cell": {"a": 10.235, "b": 9.054, "c": 5.432, "beta": 112.41}, "sites": [["Mg", "4e", 0, 0.2406, 0.25], ["V", "4e", 0, 0.5962, 0.25], ["Si", "8f", 0.206, 0.0875, 0.6946], ["O", "8f", 0.1182, 0.2391, 0.6461], ["O", "8f", 0.1213, 0.4044, 0.1747], ["O", "8f", 0.1536, 0.0281, 0.3779]]}}, "notes_on_the_results": {"notes": ["Through its 6 O, Mg shares edges with 3 V and 2 Si, and corners with 4 Si. Through its 6 O, V shares edges with 3 Mg and 2 V, and corners with 6 Si. Through its 4 O, Si shares an edge with 1 Mg, and corners with 2 Mg, 3 V and 2 Si (Si–O–Si 138°).", "Another structure of this formula, one from the Materials Project in space group Pbca, lies 4 meV per atom below the crystal, which counts as a tie, and its volume is about 5% smaller.", "Occupations of the d shells' natural orbitals, out of 1 for each spin, with U = 1 eV on V: V, majority 0.99, 0.98 × 2, 0.14, 0.13 and minority 0.12, 0.11, 0.04 × 2, 0.03.", "The band gap is indirect, from the zone-boundary point k = (0, 0, 0.5) to Γ. The least direct gap lies at Γ. Here k is in the reciprocal axes of the conventional cell."]}, "run_times": {"relaxation_and_ground_state": ["The learned potential PET-OMat, first guess at the structure, which DFT may not use (20 atoms): 10 s on 4 vCPUs (AMD EPYC).", "r²SCAN+U single point, 7 runs (20 atoms): from 10 s (45 k-points, light settings) to 26 s (45 k-points, spin-polarised) on 4 vCPUs (AMD EPYC), summing to 1.9 min.", "r²SCAN+U single point, 11 runs (spin-polarised): from 7 s (20 atoms, 64 k-points, light settings) to 16 s (40 atoms, 24 k-points, light settings) on 16 vCPUs (AMD EPYC), summing to 2.2 min.", "r²SCAN+U relaxation, 2 runs (20 atoms, 45 k-points, spin-polarised, 6 steps): 13 to 20 s each on 16 vCPUs (AMD EPYC).", "r²SCAN+U single point with band energies, 2 runs (20 atoms, 175 k-points, spin-polarised): 21 s (bands at 10 k-points) and 31 s (bands at 79 k-points) on 16 vCPUs (AMD EPYC).", "Together these used 66 vCPU-minutes."]}}